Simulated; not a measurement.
{"formula": "MoMn4Al", "space_group": "F-43m", "property": "plasma frequency and Fermi velocity", "method": {"name": "r²SCAN", "program": "The DFT code and BoltzTraP2 26.3.1", "known_error": "In our tests on 28 metals, its plasma frequencies missed the measured ones by 13% in the median and were mostly too high, most of all in the magnets Fe and FeSn, at 1.7 and 2.6 times the measured."}, "notes": ["BoltzTraP2 interpolated the bands from 228 irreducible k-points. The sums over the Fermi surface are at 300 K, without spin–orbit coupling, averaged over magnetic domains. The plasma frequency is Drude's, unscreened. All electrons are taken to have one mean free path λ, which isn't calculated. Correlations that make electrons heavier are left out.", "These are the figures of the magnetic order that is given, and can change much with that order.", "The remaining notes are on the crystal's structure and ground state.", "r²SCAN can give a metal moments that are too large, or that the real one lacks, and can choose the wrong order."], "caution": "The crystal's structure or ground state is in some doubt; see the notes after the results.", "structure": {"cell": {"a": 6.842}, "sites": [["Mo", "4a", 0, 0, 0], ["Mn", "16e", 0.6243, 0.6243, 0.6243], ["Al", "4c", 0.25, 0.25, 0.25]], "relaxed_in": "r²SCAN", "starting_structure": "a calculated one from the Alexandria database"}, "values": {"plasma_frequency_eV": 2.35, "rms_fermi_velocity_1e5_m_per_s": 2.1, "resistivity_times_mean_free_path_1e-16_ohm_m2": 20.5}, "ground_state": {"method": "r²SCAN", "program": "dft", "energy_above_hull_meV_per_atom": 185, "magnetic_order": "antiferromagnetic"}, "notes_on_the_results": {"notes": ["On their own k-mesh, these sums have 0.64 states per eV and atom at the Fermi level.", "The remaining notes are on the crystal's structure and ground state.", "In its magnetic order, a distortion strains the crystal by up to 1.6% and shifts atoms by up to 0.05 Å, which is averaged out in the structure that is given."]}, "run_times": {"this_property": ["r²SCAN single point with band energies, 3 runs (12 atoms, 864 k-points, spin-polarised): from 31 s (bands at 228 k-points) to 72 s (bands at 320 k-points) on 16 vCPUs (AMD EPYC), summing to 2.6 min.", "BoltzTraP2, band interpolation and Boltzmann transport, 2 runs (12 atoms, 18 bands): 5 s (93 irreducible k-points) and 5 s (228 irreducible k-points) on 4 vCPUs (AMD EPYC).", "Together these used 42 vCPU-minutes."]}}